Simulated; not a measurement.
{"formula": "Cd2ZnS3", "space_group": "Imm2", "property": "point defect", "of": {"defect": "N on S's site", "site": ["S", "2b", 0, 0.5, 0.7219]}, "method": {"name": "r²SCAN supercell at one k-point, searched from several starting structures in PBEsol, corrected for its size, and set against HSE06's band edges", "program": "VASP 6.6.1, with our DFT code for the band edges and the permittivity, and pydefect 0.10.1 for the correction", "known_error": "Twenty-four acceptors' levels were 0.26 eV from measured ones on average, and mostly too deep, and localised holes were up to 0.8 eV too deep; formation energies were 0.5 eV off for Schottky and Frenkel pairs, nearly all in halides, and a like calculation of neutral oxygen vacancies was 0.8 eV off."}, "notes": ["N₂ is taken as no richer than at 1000 K and 1 bar, and all else is at 0 K.", "Only the nearest neighbours are listed, so longer bonds may be left out.", "The remaining notes are on the crystal's structure and ground state.", "The gap in r²SCAN is typically 20 to 30% too narrow, by our tests."], "caution": "Some of these results are doubtful; see the notes after them.", "values": {"host_band_gap_eV": 2.37, "stable_charges": null, "transition_levels": [{"charges": "+2/+1", "above_valence_band_eV": null, "below_conduction_band_eV": null}, {"charges": "+1/0", "above_valence_band_eV": null, "below_conduction_band_eV": null}, {"charges": "0/-1", "above_valence_band_eV": 0.46, "below_conduction_band_eV": 1.9, "kind": "hole localised at the defect"}], "formation_energy_with_fermi_level_at_valence_band_top_eV": {"+3": 3.21, "+2": 2.88, "+1": null, "0": 3.44, "-1": 3.9}, "formation_energy_with_fermi_level_in_mid_gap_eV": 2.72, "growth_for_these_energies": {"favours_the_defect": "most", "chemical_potentials_from_elements_at_0_K_eV": {"N": -1.03, "S": -1.62}, "in_equilibrium_with": ["the phases into which the crystal would decompose, in its place", "elemental Cd", "N₂ gas at 1000 K and 1 bar", "solid CdS from the Materials Project"]}, "unpaired_electrons": {"+2": 1, "+1": 0, "0": 1, "-1": 0}}, "structure": {"cell": {"a": 4.013, "b": 12.119, "c": 5.743}, "sites": [["Cd", "4d", 0, 0.3368, 0], ["Zn", "2a", 0, 0, 0.0013], ["S", "2b", 0, 0.5, 0.7219], ["S", "4d", 0, 0.1578, 0.7689]], "relaxed_in": "r²SCAN", "starting_structure": "a calculated one from the Alexandria database"}, "ground_state": {"method": "r²SCAN", "program": "our DFT code", "energy_above_hull_meV_per_atom": 12, "magnetic_order": "none"}, "notes_on_the_results": {"notes": ["Charges from +3 to −1 were calculated, in a supercell of 48 atoms whose images lie 9.9 Å apart. There, at one mean-value k-point, away from Γ, VASP relaxed 20 defect structures with PBEsol, and then, with r²SCAN, the best at each charge that the defect held. A relaxation stops, often at its first step in the second functional, once it is predicted to gain under 4 meV more in the first or 8 meV in the second, and that gain is counted. One that runs out of steps may have up to 50 meV left. The size correction (after Kumagai and Oba) uses a static permittivity of 8.9 to 9.2 by axis. Of two sites it is on the one that is lowest at a charge of −1, by 0.01 eV in PBEsol. Its other charges were started only there, and on another site its levels may differ.", "Aligned by the mean electrostatic potential, HSE06's valence-band top lies 0.40 eV below r²SCAN's, and its conduction-band bottom 0.19 eV above r²SCAN's, whose gap is 1.77 eV with the supercell's settings. Unless it is said below, a deep level stays put while those edges move, so its depth changes by that edge's shift.", "At the level (0/−1) the hole is localised on a single N (one with 2 Cd and 2 Zn neighbours). Its energy is taken from the orbital that it empties, in the distorted cell with that orbital filled, since r²SCAN would spread it out, and moves with the valence-band top from r²SCAN to HSE06. In our tests holes that spread this far over their neighbours came out 0.2 to 0.3 eV too deep in a cell of the usual size.", "At a charge of −1, it has 2 Zn at 1.96 Å and 2 Cd at 2.19 Å, where S had 2 Zn at 2.37 Å and 2 Cd at 2.54 Å. At a charge of +2, with one unpaired electron and 72% of the atoms' spin on one N, it has 1 S at 1.67 Å, 1 Zn at 1.94 Å and 1 Cd at 2.31 Å, where S had 2 Zn at 2.37 Å and 2 Cd at 2.54 Å (of which 1 Cd is now 4.59 Å away and 1 Zn is now 3.99 Å away), and lies 1.8 Å off the site. At a charge of 0 the defect has the localised hole. 41% of its orbital is on one N, with 14% in all on two Zn nearby. The N's 2 bonds to Zn, of 1.96 Å, lengthen by 0.05 Å, and its 2 bonds to Cd, of 2.19 Å, lengthen by 0.07 Å.", "At a charge of +1 it or the atoms near it can rearrange, but the best such structure that was found misses being stable by 0.28 eV where it comes nearest: it has 1 S at 1.82 Å, 2 Zn at 2.04 Å and 1 Cd at 2.27 Å, where S had 2 Zn at 2.37 Å and 2 Cd at 2.54 Å (of which 1 Cd is now 4.13 Å away), and lies 1.0 Å off the site, and one S atom has moved 1.1 Å towards the defect's site.", "These energies put the crystal 12 meV per atom above its competing phases of other formulas, which is within the functional's error, so it is taken as level with them, which narrows the chemical potentials' range or fixes them.", "The following capture's numbers are only for information, and aren't settled, since the carrier is loosely trapped, and in GaN such a one's emission came out 0.8 eV too low. At a charge of 0 the defect can capture an electron from the conduction-band bottom, which frees 1.90 eV. The atoms then move, by 2.9 amu^½ Å in mass-weighted distance, and give 0.35 eV to phonons, so the emission peaks at 1.56 eV. Of that relaxation, 0.14 eV is the correction for the cell's size, mostly for the ions' polarisation beyond it. The motion and its forces are only those within the cell. By the forces that set off that motion, the phonons' mean energy is 26 meV, and so the Huang–Rhys factor is 13. That makes the band 0.22 eV wide at half its height in the cold, and 0.33 eV at 300 K. The two states' parabolas cross 1.8 eV up, which is the classical barrier to capture without light. Any error in HSE06's gap passes into these energies.", "The closed shell at a charge of +1 came out unstable beside a stable open one, from whose structure it wasn't started. So a lower form or spin of it may have been missed, and its energy and levels aren't settled.", "These numbers aren't settled, and are only for information. The charges that came out stable are +2, 0 and −1. With the Fermi level at the valence-band top, the formation energy came out at 3.44 eV at a charge of +1. Counted from the valence-band top, the runs put the level (+2/0) at 0.28 eV."]}, "run_times": {"this_property": ["Our DFT code, r²SCAN single point (6 atoms, 64 k-points): 4 s on 4 vCPUs (Intel Xeon 6975P-C).", "Our DFT code, HSE06 single point (6 atoms, 72 k-points): 13 s on 16 vCPUs (AMD EPYC).", "Our DFT code, r²SCAN single point with band energies (6 atoms, 135 k-points, bands at 4 k-points): 7 s on 4 vCPUs (Intel Xeon 6975P-C).", "Our DFT code, r²SCAN DFPT Γ-point phonons, permittivity and Born charges with their ground state (6 atoms, 120 k-points, 540-point k-mesh for the density and further k-points of its own for the field's response): 2.2 min on 4 vCPUs (Intel Xeon 6975P-C).", "pydefect, finite-size charge corrections, 30 runs: 1 to 5 s each on 4 vCPUs, summing to 75 s.", "Its runs, timed or not, include those on the perfect crystal, and any on an element, but not those behind its hull of competing phases."]}}